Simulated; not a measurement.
{"formula": "CsAu3Si", "space_group": "C2/m", "property": "relaxed structure and formation energy", "method": {"name": "r²SCAN", "program": "dft", "known_error": "On alloys and other crystals with few anions or none in our tests, it missed measured formation enthalpies by 0.05 eV per atom and volumes by 1.5% on average. Its competing phases and elements may have used any of our builds. Put on one zero, their energies agreed within 0.13 meV per atom in nine of ten, but about one magnetic run in fifty ended in another state."}, "notes": ["A learned potential took the relaxation's first steps, and DFT finished it. No distortion of lower symmetry was looked for, except any that an order of spins or orbitals brings, so the crystal may be unstable against one.", "The values with spin–orbit coupling rest on a further run, with no atom moved. All the others leave it out.", "The hull is built from a list of measured and predicted phases of these elements, in the same method. Most of those were relaxed by a learned potential and then loosely by DFT, which in a few left the potential's cell as it was.", "In our tests the cohesive energies of 22 transition metals missed by 0.4 eV per atom on average, and a compound carries its elements' errors in proportion.", "The states at the Fermi level are averaged over about 0.1 eV.", "A label such as Au1 counts that element's sites, in the structure's order.", "The formation energy is relative to bcc Cs, fcc Au and diamond Si.", "Our list of phases has no other structure of this formula, so none was compared."], "values": {"formation_energy_eV_per_atom": -0.321, "energy_above_hull_meV_per_atom": 2, "cohesive_energy_eV_per_atom": 3.44, "band_gap_eV": 0.0, "states_at_fermi_level_per_eV_per_atom": 0.22, "unenhanced_sommerfeld_coefficient_mJ_per_K2_per_mol_of_atoms": 0.53, "density_g_per_cm3": 9.34, "volume_Å3_per_atom": 26.72, "magnetic_order": "none", "formation_energy_with_spin_orbit_eV_per_atom": -0.329, "band_gap_with_spin_orbit_eV": 0.0, "states_at_fermi_level_with_spin_orbit_per_eV_per_atom": 0.22, "dimensions_of_bonding": 3, "is_polar": false, "nearest_neighbours_Å": {"Au–Si": 2.4, "Cs–Au": 3.58}, "neighbours": {"Cs": "12 Au at 3.58 to 4.28 Å, 3 Cs (1 at 3.88 and 2 at 4.12 Å) and 2 Si at 3.99 and 4.20 Å [3 more Si at 4.68 to 4.69 Å]", "Au1": "2 Si at 2.47 Å (180° apart), 4 Au at 2.74 Å and 2 Cs at 3.58 Å", "Au2": "2 Si at 2.40 Å (180° apart), 6 Cs (2 at 3.75 and 4 at 4.18 Å) and 10 Au (2 at 3.77, 4 at 4.00 and 4 at 4.09 Å)", "Au3": "2 Si at 2.47 and 2.62 Å, 4 Au at 2.74 to 2.96 Å and 4 Cs at 3.75 to 4.28 Å [3 more Au at 3.98 to 4.09 Å]", "Si": "6 Au (1 at 2.40, 3 at 2.47 and 2 at 2.62 Å) and 1 Cs at 3.99 Å [1 more Cs at 4.20 Å]"}, "lowest_mixture_of_other_formulas": [{"formula": "Cs2Au4Si", "space_group": "F-43m", "share_of_atoms": 0.7, "formation_energy_eV_per_atom": -0.454, "structure_is_from": "our own calculations"}, {"formula": "Au4Si", "space_group": "I-42m", "share_of_atoms": 0.25, "formation_energy_eV_per_atom": -0.019, "structure_is_from": "OQMD"}, {"formula": "Si", "share_of_atoms": 0.05}], "energy_above_that_mixture_meV_per_atom": 2}, "structure": {"cell": {"a": 11.372, "b": 7.405, "c": 7.539, "beta": 122.66}, "sites": [["Cs", "4i", 0.3278, 0, 0.4958], ["Au", "2a", 0, 0, 0], ["Au", "2c", 0, 0, 0.5], ["Au", "8j", 0.1279, 0.3145, 0.0032], ["Si", "4i", 0.1611, 0, 0.8757]], "relaxed_in": "r²SCAN", "before_relaxation": {"source": "a calculated one from the Open Quantum Materials Database", "space_group": "C2/m", "cell": {"a": 11.502, "b": 7.512, "c": 7.624, "beta": 122.89}, "sites": [["Cs", "4i", 0.3277, 0, 0.4971], ["Au", "2a", 0, 0, 0], ["Au", "2c", 0, 0, 0.5], ["Au", "8j", 0.1285, 0.3144, 0.004], ["Si", "4i", 0.1608, 0, 0.8762]]}}, "notes_on_the_results": {"notes": ["The relaxed crystal is itself among the listed phases, one from OQMD.", "No lower state came from starting with parallel spins.", "Its electrons could fill whole bands, but these overlap the next by at least 1.41 eV."]}, "run_times": {"relaxation_and_ground_state": ["The learned potential PET-MAD, first guess at the structure, which DFT may not use (10 atoms): 10 s on 4 vCPUs (Intel Xeon).", "r²SCAN single point, 2 runs (10 atoms): 19 s (36 k-points, spin-polarised) and 20 s (120 k-points, light settings) on 4 vCPUs (Intel Xeon).", "r²SCAN single point, 3 runs (10 atoms): from 10 s (120 k-points, spin-polarised, light settings) to 16 s (336 k-points) on 16 vCPUs (Intel Xeon), summing to 36 s.", "r²SCAN relaxation (10 atoms, 144 k-points, 6 steps): 14 s on 16 vCPUs (Intel Xeon).", "r²SCAN single point with band energies (10 atoms, 180 k-points, bands at 260 k-points): 22 s on 16 vCPUs (Intel Xeon).", "r²SCAN single point with density of states (10 atoms, 75 k-points, 600-point k-mesh for the density of states): 25 s on 16 vCPUs (Intel Xeon).", "r²SCAN+SOC single point with density of states (10 atoms, 75 k-points, 600-point k-mesh for the density of states): 39 s on 16 vCPUs (Intel Xeon).", "Together these used 40 vCPU-minutes."]}}